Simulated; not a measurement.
{"material": "β-Al₀.₅In₀.₂₅Ga₁.₂₅O₃/β-Al₀.₂₅Ga₁.₇₅O₃ on β-Al₀.₂₅Ga₁.₇₅O₃(−201)", "family": "junctions of β-Ga₂O₃'s alloys", "design": {"substrate": "beta-Al0.25Ga1.75O3", "face": "-201", "first": "beta-Al0.5In0.25Ga1.25O3", "second": "beta-Al0.25Ga1.75O3"}, "junction": "β-Al₀.₅In₀.₂₅Ga₁.₂₅O₃/β-Al₀.₂₅Ga₁.₇₅O₃ on β-Al₀.₂₅Ga₁.₇₅O₃(−201)", "structure": "β-gallia", "substrate": "β-Al₀.₂₅Ga₁.₇₅O₃", "face": "(−201)", "method": {"program": "dft", "version": "0.2.0 for most permittivities and relaxations of superlattices", "settings": "PAW at 520 eV. Each layer is relaxed in r²SCAN as a strained bulk crystal. Its band edges are those of a dielectric-dependent hybrid, which is PBE0 with its share of exact exchange set once to the inverse of the layer's electronic permittivity in r²SCAN. r²SCAN adds the shifts from a finer k-mesh and from spin–orbit coupling. The potentials at the atoms of an r²SCAN superlattice line up the two layers, whose middles are held while the interfaces relax, and the barriers are the mean of its two interfaces'."}, "check_against_measurements": {"summary": "The barrier for electrons was compared with 10 measured junctions of β-(Al,Ga)₂O₃ on β-Ga₂O₃ (Bhuiyan et al., 2020, 2021 and 2023; Wakabayashi et al., 2018), each a valence offset from photoemission plus measured gaps, with up to 52% Al, which was rounded to eighths. Its mean error was 0.07 eV in a value and 0.12 eV in a change between two junctions, but nine of the ten come from one laboratory and are uncertain by 0.15 to 0.2 eV, and four are on (100), which isn't offered here since its calculated value depends by up to 0.2 eV on where the alloy's cell is cut. The barrier for holes, on which the type of alignment rests, failed its check, and the face's effect, alloys with In or more Al, other substrates and the gaps are unchecked.", "properties": {"barrier for electrons": {"bar": "met", "least_change_taken_as_resolved": "0.2 eV"}}, "failed": {"barrier for holes": "an error in a change of 0.133 eV, against a bar of 0.06 and 0.125 for predicting no change"}}, "warnings": "An alloy is one small ordered cell, the interfaces are undoped, and the atoms don't vibrate. Whether a layer could be grown, or would relax its strain, separate or take another structure, is untested.", "definitions": "The barrier for electrons is the second layer's conduction edge less the first's, and that for holes is the first's valence edge less the second's. Of the four methods, the last is the result, and the only one that the check against measurements speaks of. The substrate only sets the lattice in the plane. Strain is positive under tension, against a lattice that in an alloy is interpolated linearly between calculated ones.", "barriers_from_the_first_layer_into_the_second_eV": {"r²SCAN": {"electrons": -0.095, "holes": 0.194}, "HSE06": {"electrons": -0.063, "holes": 0.198}, "dielectric-dependent hybrid": {"electrons": -0.082, "holes": 0.16}, "that hybrid with spin–orbit coupling": {"electrons": -0.082, "holes": 0.159}}, "calculated_alignment": "between straddling and staggered, as one barrier is under 0.1 eV", "layers": [{"material": "β-Al₀.₅In₀.₂₅Ga₁.₂₅O₃", "is_an_ordered_model_of_an_alloy": true, "strains_along_the_cell_vectors_in_the_plane_percent": [-1.28, -1.02], "principal_strains_in_the_plane_percent": [-1.28, -1.02], "strain_along_the_growth_percent": 0.97, "mean_bonds_A": {"In–O": 2.127, "Al–O": 1.948, "Ga–O": 1.989, "Ga–O in tetrahedra": 1.842}, "electronic_permittivity_r2scan": 3.59, "share_of_exact_exchange": 0.279, "orbitals_of_the_edges_r2scan": {"valence": {"O 2p": 0.977, "Ga 4p": 0.007, "Ga 3d": 0.005}, "conduction": {"O 2s": 0.295, "O 2p": 0.067, "In 5s": 0.135, "Al 3s": 0.075, "Ga 4s": 0.413, "Ga 4p": 0.01}}, "gap_eV": {"r²SCAN": 3.1, "HSE06": 4.206, "dielectric-dependent hybrid": 5.228, "that hybrid with spin–orbit coupling": 5.229}, "structure_before_relaxing_A": {"symbols": ["O", "O", "O", "O", "O", "O", "O", "O", "O", "O", "O", "O", "In", "Al", "Ga", "Al", "Ga", "Ga", "Ga", "Ga"], "cell": [[14.667511, 0.0, 0.0], [0.0, 3.023, 0.0], [3.457756, 0.0, 4.72418]], "positions": [[3.287813, 0.0, 1.025147], [10.621568, 1.5115, 1.025147], [13.008078, 0.0, 1.039319], [5.674323, 1.5115, 1.039319], [8.191391, 0.0, 1.251908], [15.525147, 1.5115, 1.251908], [9.933876, 0.0, 3.472272], [2.600121, 1.5115, 3.472272], [5.117189, 0.0, 3.68486], [12.450945, 1.5115, 3.68486], [14.837455, 0.0, 3.699033], [7.503699, 1.5115, 3.699033], [5.0077, 0.0, 0.028345], [12.341456, 1.5115, 0.028345], [13.117567, 0.0, 4.695834], [5.783811, 1.5115, 4.695834], [14.678671, 0.0, 1.818809], [7.344916, 1.5115, 1.818809], [3.446596, 0.0, 2.90537], [10.780352, 1.5115, 2.90537]]}, "structure_after_relaxing_A": {"symbols": ["O", "O", "O", "O", "O", "O", "O", "O", "O", "O", "O", "O", "In", "Al", "Ga", "Al", "Ga", "Ga", "Ga", "Ga"], "cell": [[14.667511, 0.0, 0.0], [0.0, 3.023, 0.0], [3.439993, 0.0, 4.737044]], "positions": [[3.098804, 0.0, 1.061954], [10.718023, 1.5115, 0.958293], [12.983011, -0.0, 0.978063], [5.705555, 1.5115, 1.235584], [8.26541, -0.0, 1.253423], [15.469833, 1.5115, 1.245042], [10.077131, -0.0, 3.390118], [2.526443, 1.5115, 3.52062], [4.987344, 0.0, 3.81567], [12.537093, 1.5115, 3.671356], [14.889717, -0.0, 3.702381], [7.310435, 1.5115, 3.696015], [5.006204, -0.0, 0.006218], [12.367485, 1.5115, -0.025958], [13.173468, -0.0, 4.705143], [5.625063, 1.5115, 4.754025], [14.620919, 0.0, 1.835003], [7.400255, 1.5115, 1.846766], [3.378097, 0.0, 2.920159], [10.934757, 1.5115, 2.800563]]}}, {"material": "β-Al₀.₂₅Ga₁.₇₅O₃", "is_an_ordered_model_of_an_alloy": true, "strains_along_the_cell_vectors_in_the_plane_percent": [0.0, 0.0], "principal_strains_in_the_plane_percent": [0.0, 0.0], "strain_along_the_growth_percent": -0.02, "mean_bonds_A": {"Al–O": 1.944, "Ga–O": 1.994, "Ga–O in tetrahedra": 1.844}, "electronic_permittivity_r2scan": 3.66, "share_of_exact_exchange": 0.273, "orbitals_of_the_edges_r2scan": {"valence": {"O 2p": 0.985, "Ga 4p": 0.006, "Ga 3d": 0.006}, "conduction": {"O 2s": 0.314, "O 2p": 0.026, "Al 3s": 0.04, "Ga 4s": 0.607, "Ga 4p": 0.013}}, "gap_eV": {"r²SCAN": 3.2, "HSE06": 4.341, "dielectric-dependent hybrid": 5.305, "that hybrid with spin–orbit coupling": 5.306}, "structure_before_relaxing_A": {"symbols": ["O", "O", "O", "O", "O", "O", "O", "O", "O", "O", "O", "O", "Al", "Ga", "Ga", "Ga", "Ga", "Ga", "Ga", "Ga"], "cell": [[14.667511, 0.0, 0.0], [0.0, 3.023, 0.0], [3.412467, 0.0, 4.671327]], "positions": [[3.277985, 0.0, 1.013678], [10.61174, 1.5115, 1.013678], [12.998115, 0.0, 1.027692], [5.664359, 1.5115, 1.027692], [8.179389, 0.0, 1.237902], [15.513145, 1.5115, 1.237902], [9.900589, 0.0, 3.433425], [2.566833, 1.5115, 3.433425], [5.081864, 0.0, 3.643635], [12.415619, 1.5115, 3.643635], [14.801993, 0.0, 3.657649], [7.468238, 1.5115, 3.657649], [5.007429, 0.0, 0.028028], [12.341184, 1.5115, 0.028028], [13.07255, 0.0, 4.643299], [5.738794, 1.5115, 4.643299], [14.661235, 0.0, 1.798461], [7.327479, 1.5115, 1.798461], [3.418743, 0.0, 2.872866], [10.752499, 1.5115, 2.872866]]}, "structure_after_relaxing_A": {"symbols": ["O", "O", "O", "O", "O", "O", "O", "O", "O", "O", "O", "O", "Al", "Ga", "Ga", "Ga", "Ga", "Ga", "Ga", "Ga"], "cell": [[14.667511, 0.0, 0.0], [0.0, 3.023, 0.0], [3.418365, 0.0, 4.670332]], "positions": [[3.348426, 0.0, 0.992614], [10.602073, 1.5115, 1.027142], [13.016081, 0.0, 1.026206], [5.652694, 1.5115, 0.965812], [8.155614, -0.0, 1.240711], [15.542007, 1.5115, 1.22541], [9.848646, -0.0, 3.478778], [2.58586, 1.5115, 3.43336], [5.116913, 0.0, 3.625175], [12.385878, 1.5115, 3.645268], [14.798627, 0.0, 3.661733], [7.510431, 1.5115, 3.672366], [5.010356, -0.0, 0.008411], [12.346613, 1.5115, 0.019455], [13.047528, -0.0, 4.664963], [5.772477, 1.5115, 4.653606], [14.671639, 0.0, 1.803417], [7.281745, 1.5115, 1.811604], [3.452459, 0.0, 2.855527], [10.712692, 1.5115, 2.891764]]}}], "superlattice": {"thicknesses_A": {"β-Al₀.₂₅Ga₁.₇₅O₃": 14.0, "β-Al₀.₅In₀.₂₅Ga₁.₂₅O₃": 14.2}, "atoms_held": [1, 4, 7, 10, 13, 16, 19, 22, 25, 28, 31, 34, 37, 40, 43, 46, 49, 52, 55, 58, 61, 64, 67, 70, 73, 76, 79, 82, 85, 88, 91, 94, 97, 100, 103, 106, 109, 112, 115, 118], "structure_before_relaxing_A": {"symbols": ["O", "O", "O", "O", "O", "O", "O", "O", "O", "O", "O", "O", "O", "O", "O", "O", "O", "O", "O", "O", "O", "O", "O", "O", "O", "O", "O", "O", "O", "O", "O", "O", "O", "O", "O", "O", "Al", "Al", "Al", "Ga", "Ga", "Ga", "Ga", "Ga", "Ga", "Ga", "Ga", "Ga", "Ga", "Ga", "Ga", "Ga", "Ga", "Ga", "Ga", "Ga", "Ga", "Ga", "Ga", "Ga", "O", "O", "O", "O", "O", "O", "O", "O", "O", "O", "O", "O", "O", "O", "O", "O", "O", "O", "O", "O", "O", "O", "O", "O", "O", "O", "O", "O", "O", "O", "O", "O", "O", "O", "O", "O", "In", "In", "In", "Al", "Al", "Al", "Ga", "Ga", "Ga", "Al", "Al", "Al", "Ga", "Ga", "Ga", "Ga", "Ga", "Ga", "Ga", "Ga", "Ga", "Ga", "Ga", "Ga"], "cell": [[14.667511, 0.0, 0.0], [0.0, 3.023, 0.0], [5.907563, 0.0, 28.222128]], "positions": [[3.348426, 0.0, 0.992614], [6.766791, 0.0, 5.662946], [10.185156, 0.0, 10.333278], [10.602073, 1.5115, 1.027142], [14.020438, 1.5115, 5.697474], [2.771292, 1.5115, 10.367806], [13.016081, 0.0, 1.026206], [1.766935, 0.0, 5.696538], [5.1853, 0.0, 10.36687], [5.652694, 1.5115, 0.965812], [9.071059, 1.5115, 5.636144], [12.489424, 1.5115, 10.306476], [8.155614, 0.0, 1.240711], [11.573979, 0.0, 5.911043], [14.992344, 0.0, 10.581375], [0.874496, 1.5115, 1.22541], [4.292861, 1.5115, 5.895742], [7.711226, 1.5115, 10.566074], [9.848646, 0.0, 3.478778], [13.267011, 0.0, 8.14911], [16.685376, 0.0, 12.819442], [2.58586, 1.5115, 3.43336], [6.004225, 1.5115, 8.103692], [9.42259, 1.5115, 12.774024], [5.116913, 0.0, 3.625175], [8.535278, 0.0, 8.295507], [11.953643, 0.0, 12.965839], [12.385878, 1.5115, 3.645268], [15.804243, 1.5115, 8.3156], [4.555097, 1.5115, 12.985932], [14.798627, 0.0, 3.661733], [3.549481, 0.0, 8.332065], [6.967846, 0.0, 13.002397], [7.510431, 1.5115, 3.672366], [10.928796, 1.5115, 8.342698], [14.347161, 1.5115, 13.01303], [5.010356, 0.0, 0.008411], [8.428721, 0.0, 4.678743], [11.847086, 0.0, 9.349075], [12.346613, 1.5115, 0.019455], [1.097467, 1.5115, 4.689787], [4.515832, 1.5115, 9.360119], [13.047528, 0.0, 4.664963], [16.465893, 0.0, 9.335295], [5.216747, 0.0, 14.005627], [5.772477, 1.5115, 4.653606], [9.190842, 1.5115, 9.323938], [12.609207, 1.5115, 13.99427], [14.671639, 0.0, 1.803417], [3.422493, 0.0, 6.473749], [6.840858, 0.0, 11.144081], [7.281745, 1.5115, 1.811604], [10.70011, 1.5115, 6.481936], [14.118475, 1.5115, 11.152268], [3.452459, 0.0, 2.855527], [6.870824, 0.0, 7.525859], [10.289189, 0.0, 12.196191], [10.712692, 1.5115, 2.891764], [14.131057, 1.5115, 7.562096], [2.881911, 1.5115, 12.232428], [13.353899, 0.0, 15.07295], [16.793892, 0.0, 19.809994], [5.566374, 0.0, 24.547038], [6.305607, 1.5115, 14.969289], [9.7456, 1.5115, 19.706333], [13.185593, 1.5115, 24.443377], [8.570595, 0.0, 14.989059], [12.010588, 0.0, 19.726103], [15.450581, 0.0, 24.463147], [15.96065, 1.5115, 15.24658], [4.733132, 1.5115, 19.983624], [8.173125, 1.5115, 24.720668], [3.852994, 0.0, 15.264419], [7.292987, 0.0, 20.001463], [10.73298, 0.0, 24.738507], [11.057417, 1.5115, 15.256038], [14.49741, 1.5115, 19.993082], [17.937403, 1.5115, 24.730126], [5.664715, 0.0, 17.401114], [9.104708, 0.0, 22.138158], [12.544701, 0.0, 26.875202], [12.781538, 1.5115, 17.531616], [16.221531, 1.5115, 22.26866], [19.661524, 1.5115, 27.005704], [15.242439, 0.0, 17.826666], [18.682432, 0.0, 22.56371], [7.454914, 0.0, 27.300754], [8.124677, 1.5115, 17.682352], [11.56467, 1.5115, 22.419396], [15.004663, 1.5115, 27.15644], [10.477301, 0.0, 17.713377], [13.917294, 0.0, 22.450421], [17.357287, 0.0, 27.187465], [17.56553, 1.5115, 17.707011], [6.338012, 1.5115, 22.444055], [9.778005, 1.5115, 27.181099], [15.261299, 0.0, 14.017214], [4.033781, 0.0, 18.754258], [7.473774, 0.0, 23.491302], [7.955069, 1.5115, 13.985038], [11.395062, 1.5115, 18.722082], [14.835055, 1.5115, 23.459126], [8.761052, 0.0, 18.716139], [12.201045, 0.0, 23.453183], [15.641038, 0.0, 28.190227], [15.880158, 1.5115, 18.765021], [19.320151, 1.5115, 23.502065], [2.18507, 1.5115, 0.016981], [10.208503, 0.0, 15.845999], [13.648496, 0.0, 20.583043], [17.088489, 0.0, 25.320087], [17.65535, 1.5115, 15.857762], [6.427832, 1.5115, 20.594806], [9.867825, 1.5115, 25.33185], [13.633192, 0.0, 16.931155], [17.073185, 0.0, 21.668199], [5.845667, 0.0, 26.405243], [6.522341, 1.5115, 16.811559], [9.962334, 1.5115, 21.548603], [13.402327, 1.5115, 26.285647]]}, "structure_after_relaxing_A": {"symbols": ["O", "O", "O", "O", "O", "O", "O", "O", "O", "O", "O", "O", "O", "O", "O", "O", "O", "O", "O", "O", "O", "O", "O", "O", "O", "O", "O", "O", "O", "O", "O", "O", "O", "O", "O", "O", "Al", "Al", "Al", "Ga", "Ga", "Ga", "Ga", "Ga", "Ga", "Ga", "Ga", "Ga", "Ga", "Ga", "Ga", "Ga", "Ga", "Ga", "Ga", "Ga", "Ga", "Ga", "Ga", "Ga", "O", "O", "O", "O", "O", "O", "O", "O", "O", "O", "O", "O", "O", "O", "O", "O", "O", "O", "O", "O", "O", "O", "O", "O", "O", "O", "O", "O", "O", "O", "O", "O", "O", "O", "O", "O", "In", "In", "In", "Al", "Al", "Al", "Ga", "Ga", "Ga", "Al", "Al", "Al", "Ga", "Ga", "Ga", "Ga", "Ga", "Ga", "Ga", "Ga", "Ga", "Ga", "Ga", "Ga"], "cell": [[14.667511, 0.0, 0.0], [0.0, 3.023, 0.0], [5.907563, 0.0, 28.222128]], "positions": [[3.30307, 0.0, 0.951302], [6.766791, 0.0, 5.662946], [10.168336, 0.0, 10.340055], [10.590591, 1.5115, 1.010386], [14.020438, 1.5115, 5.697474], [2.791586, 1.5115, 10.319141], [13.02065, 0.0, 1.012628], [1.766935, 0.0, 5.696538], [5.171029, 0.0, 10.388201], [5.645493, 1.5115, 0.949205], [9.071059, 1.5115, 5.636144], [12.465198, 1.5115, 10.282387], [8.143931, 0.0, 1.215995], [11.573979, 0.0, 5.911043], [15.007069, 0.0, 10.601501], [0.924675, 1.5115, 1.201422], [4.292861, 1.5115, 5.895742], [7.695305, 1.5115, 10.549261], [9.840239, 0.0, 3.468913], [13.267011, 0.0, 8.14911], [16.927733, 0.0, 12.734483], [2.590677, 1.5115, 3.432849], [6.004225, 1.5115, 8.103692], [9.353268, 1.5115, 12.789228], [5.101952, 0.0, 3.609558], [8.535278, 0.0, 8.295507], [11.841003, 0.0, 13.022645], [12.371174, 1.5115, 3.646323], [15.804243, 1.5115, 8.3156], [4.70818, 1.5115, 12.983936], [14.798208, 0.0, 3.642162], [3.549481, 0.0, 8.332065], [7.066705, 0.0, 13.007071], [7.502907, 1.5115, 3.664006], [10.928796, 1.5115, 8.342698], [14.157033, 1.5115, 12.946986], [4.988273, 0.0, 0.003285], [8.428721, 0.0, 4.678743], [11.828343, 0.0, 9.332442], [12.338297, 1.5115, -0.004652], [1.097467, 1.5115, 4.689787], [4.522448, 1.5115, 9.331125], [13.047893, 0.0, 4.645373], [16.465893, 0.0, 9.335295], [5.329805, 0.0, 14.013436], [5.76063, 1.5115, 4.633969], [9.190842, 1.5115, 9.323938], [12.463363, 1.5115, 14.061753], [14.699019, 0.0, 1.761626], [3.422493, 0.0, 6.473749], [6.841657, 0.0, 11.156639], [7.277817, 1.5115, 1.798382], [10.70011, 1.5115, 6.481936], [14.087771, 1.5115, 11.096723], [3.434357, 0.0, 2.8179], [6.870824, 0.0, 7.525859], [10.217173, 0.0, 12.207476], [10.705111, 1.5115, 2.874221], [14.131057, 1.5115, 7.562096], [3.09098, 1.5115, 12.141987], [13.392843, 0.0, 15.118719], [16.793892, 0.0, 19.809994], [5.581655, 0.0, 24.541176], [6.319014, 1.5115, 14.990022], [9.7456, 1.5115, 19.706333], [13.16373, 1.5115, 24.496986], [8.570346, 0.0, 14.997985], [12.010588, 0.0, 19.726103], [15.460445, 0.0, 24.443479], [15.958656, 1.5115, 15.252553], [4.733132, 1.5115, 19.983624], [8.19716, 1.5115, 24.748245], [3.86482, 0.0, 15.297165], [7.292987, 0.0, 20.001463], [10.718895, 0.0, 24.714299], [11.007101, 1.5115, 15.291464], [14.49741, 1.5115, 19.993082], [17.948983, 1.5115, 24.74386], [5.679081, 0.0, 17.420273], [9.104708, 0.0, 22.138158], [12.307373, 0.0, 26.97239], [12.780856, 1.5115, 17.538484], [16.221531, 1.5115, 22.26866], [19.728173, 1.5115, 26.988367], [15.258287, 0.0, 17.840333], [18.682432, 0.0, 22.56371], [7.561148, 0.0, 27.257709], [8.145626, 1.5115, 17.677612], [11.56467, 1.5115, 22.419396], [14.855087, 1.5115, 27.16537], [10.481429, 0.0, 17.734898], [13.917294, 0.0, 22.450421], [17.25597, 0.0, 27.183397], [17.5669, 1.5115, 17.714472], [6.338012, 1.5115, 22.444055], [9.953473, 1.5115, 27.238742], [15.266318, 0.0, 14.012289], [4.033781, 0.0, 18.754258], [7.49178, 0.0, 23.507411], [7.96633, 1.5115, 14.006319], [11.395062, 1.5115, 18.722082], [14.833112, 1.5115, 23.484828], [8.762759, 0.0, 18.736586], [12.201045, 0.0, 23.453183], [15.530086, 0.0, 28.190027], [15.892188, 1.5115, 18.782507], [19.320151, 1.5115, 23.502065], [2.327707, 1.5115, -0.046736], [10.177452, 0.0, 15.892899], [13.648496, 0.0, 20.583043], [17.082696, 0.0, 25.308568], [17.64958, 1.5115, 15.866257], [6.427832, 1.5115, 20.594806], [9.901356, 1.5115, 25.376624], [13.650071, 0.0, 16.971909], [17.073185, 0.0, 21.668199], [5.915906, 0.0, 26.393589], [6.530565, 1.5115, 16.832422], [9.962334, 1.5115, 21.548603], [13.200036, 1.5115, 26.378124]]}}, "run_times": ["r²SCAN relaxation of a strained layer in the DFT code (20 atoms): 37 s on 16 vCPUs (AMD EPYC).", "r²SCAN bands and permittivity of a strained layer in the DFT code (20 atoms): 61 s on 16 vCPUs (AMD EPYC).", "r²SCAN, HSE06, dielectric-dependent hybrid and spin–orbit levels of a strained layer in the DFT code (20 atoms): 37 s on 16 vCPUs (AMD EPYC).", "r²SCAN relaxation of a strained layer in the DFT code (20 atoms): 23 s on 16 vCPUs (AMD EPYC).", "r²SCAN bands and permittivity of a strained layer in the DFT code (20 atoms): 170 s on 16 vCPUs (AMD EPYC).", "r²SCAN, HSE06, dielectric-dependent hybrid and spin–orbit levels of a strained layer in the DFT code (20 atoms): 83 s on 16 vCPUs (AMD EPYC).", "r²SCAN relaxation of the superlattice (120 atoms): 137 s on 16 vCPUs (Intel Xeon)."]}